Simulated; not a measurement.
{"formula": "Li6FeO6", "space_group": "R-3", "property": "relaxed structure and formation energy", "method": {"name": "r²SCAN+U (U = 2.5 eV on Fe)", "program": "dft", "known_error": "On oxides and halides with a U in our tests, it missed measured formation enthalpies by 0.03 eV per atom and volumes by 1% on average. Its competing phases and elements may have used any of our builds. Put on one zero, their energies agreed within 0.13 meV per atom in nine of ten, but about one magnetic run in fifty ended in another state."}, "notes": ["A learned potential took the relaxation's first steps, and DFT finished it. No distortion of lower symmetry was looked for, except any that an order of spins or orbitals brings, so the crystal may be unstable against one.", "The hull is built from a list of measured and predicted phases of these elements, in the same method. Most of those were relaxed by a learned potential and then loosely by DFT, which in a few left the potential's cell as it was.", "The energies of the metals with a U, and of O₂, F₂ and Cl₂, each have a shift that is fitted to measured formation enthalpies.", "The states at the Fermi level are averaged over about 0.1 eV.", "The formation energy is relative to bcc Li, Fe's fitted energy and O₂'s fitted energy.", "r²SCAN+U can choose the wrong magnetic order, or give one to a crystal that really has none."], "caution": "Some of these results are doubtful; see the notes after them.", "structure": {"cell": {"a": 7.679, "c": 6.686}, "sites": [["Li", "18f", 0.0464, 0.2637, 0.6791], ["Fe", "3a", 0, 0, 0], ["O", "18f", 0.0535, 0.2176, 0.1631]], "relaxed_in": "r²SCAN+U (U = 2.5 eV on Fe)", "before_relaxation": {"source": "a calculated one from the Open Quantum Materials Database", "space_group": "R-3", "cell": {"a": 7.682, "c": 6.619}, "sites": [["Li", "18f", 0.0485, 0.2627, 0.6757], ["Fe", "3a", 0, 0, 0], ["O", "18f", 0.0524, 0.2183, 0.167]]}}, "values": {"formation_energy_eV_per_atom": -1.766, "energy_above_hull_meV_per_atom": 64, "band_gap_eV": 0.0, "states_at_fermi_level_per_eV_per_atom": 0.29, "unenhanced_sommerfeld_coefficient_mJ_per_K2_per_mol_of_atoms": 0.69, "density_g_per_cm3": 2.82, "volume_Å3_per_atom": 8.75, "magnetic_order": "ferromagnetic", "kind_of_order_is_decided_in_this_method": true, "net_moment_μB_per_formula_unit": 4.0, "dimensions_of_bonding": 3, "is_polar": false, "nearest_neighbours_Å": {"Fe–O": 1.86, "Li–O": 1.92}, "neighbours": {"Li": "5 O at 1.92 to 2.11 Å [LiO₅ square pyramid]", "Fe": "6 O at 1.86 Å [FeO₆ octahedron]", "O": "1 Fe at 1.86 Å and 5 Li at 1.92 to 2.11 Å"}, "shortest_distances_of_other_pairs_Å": {"Li–Li": 2.6, "Li–Fe": 2.76}, "lowest_mixture_of_other_formulas": [{"formula": "Li3FeO4", "space_group": "P2/c", "share_of_atoms": 0.615, "formation_energy_eV_per_atom": -1.812, "structure_is_by_analogy": true}, {"formula": "Li2O", "space_group": "Fm-3m", "share_of_atoms": 0.231, "formation_energy_eV_per_atom": -2.031, "structure_is_from": "the Materials Project"}, {"formula": "Li2O2", "space_group": "P6_3/mmc", "share_of_atoms": 0.154, "formation_energy_eV_per_atom": -1.602, "structure_is_from": "the Materials Project"}], "energy_above_that_mixture_meV_per_atom": 64}, "notes_on_the_results": {"notes": ["Through its 5 O, Li shares edges with 6 Li and 2 Fe, and corners with 8 Li (Li–O–Li 95 to 170°) and 1 Fe. Through its 6 O, Fe shares edges with 12 Li, and corners with 6 Li.", "Another structure of this formula, one from the Materials Project in space group R-3 too but with its atoms arranged differently, lies 45 meV per atom above the crystal.", "The Fe ions lie on a symmetry axis and, by a rough count from the net moment, may have their d level partly filled. Uniform strains that split it led to no clearly lower state, but no run started from a Jahn–Teller distortion that alternates from ion to ion. So r²SCAN+U could have missed a gap that needs such a distortion, or an order of the orbitals or charges.", "Occupations of the d shells' natural orbitals, out of 1 for each spin, with U = 2.5 eV on Fe: Fe, majority 1.00 × 2, 0.99, 0.67 × 2 and minority 0.45 × 2, 0.22 × 2, 0.21.", "The electrons with a U may settle in several states, and this is the lowest that a search found in this cell.", "Its Fermi level lies about 0.3 eV below a gap of about 1.3 eV, with 1 hole between them for every 13 atoms.", "The crystal comes out as a metal with its U, which suits insulators: a U favours moments, and an order of charges or orbitals that would open a gap can be missed."]}, "run_times": {"relaxation_and_ground_state": ["The learned potential PET-OMat, first guess at the structure, which DFT may not use (13 atoms): 7 s on 4 vCPUs (AMD EPYC).", "r²SCAN+U single point, 19 runs (13 atoms): from 8 s (54 k-points, spin-polarised, light settings) to 27 s (100 k-points, spin-polarised) on 4 vCPUs (Intel Xeon), summing to 4.9 min.", "r²SCAN+U single point, 14 runs (spin-polarised): from 6 s (26 atoms, 80 k-points, light settings) to 5.5 min (52 atoms, 256 k-points) on 16 vCPUs, summing to 10 min.", "r²SCAN+U search for the lowest filling of the orbitals, 2 runs (13 atoms, 3×3×3 k-mesh, spin-polarised, light settings): 6 to 10 s each on 4 vCPUs (Intel Xeon).", "r²SCAN+U relaxation, 3 runs (spin-polarised): from 32 s (13 atoms, 325 k-points, 6 steps) to 2.5 min (52 atoms, 96 k-points, 4 steps) on 16 vCPUs (Intel Xeon), summing to 4.1 min.", "r²SCAN+U single point with band energies, 2 runs (13 atoms, 1,024 k-points, spin-polarised): 19 s (bands at 82 k-points) and 33 s (bands at 395 k-points) on 16 vCPUs (Intel Xeon).", "Together these used 4.5 vCPU-hours."]}}